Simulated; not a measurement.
{"formula": "LaSi2P6", "space_group": "Cmc2_1", "property": "point defect", "of": {"defect": "P vacancy", "site": ["P", "4a", 0, 0.0774, 0.7182]}, "method": {"name": "DD-RSH-CAM supercell at one k-point, with the atoms held where r²SCAN left them after a search in PBEsol, and corrected for its size", "program": "VASP 6.6.1, with our DFT code for the band gap and the permittivities, and pydefect 0.10.1 for the correction", "known_error": "This sort of defect wasn't checked systematically, but donors' levels deeper than 0.1 eV were 0.4 eV from measured ones on average, and anion vacancies' 0.2 eV."}, "notes": ["Charges from +3 to −3 were calculated, in a supercell of 72 atoms whose images lie 10.2 Å apart. There, at one mean-value k-point, away from Γ, VASP relaxed 23 defect structures with PBEsol, and then, with r²SCAN, the best at each charge that the defect held. A relaxation stops, often at its first step in the second functional, once it is predicted to gain under 4 meV more in the first or 8 meV in the second, and that gain is counted. One that runs out of steps may have up to 50 meV left. The size correction (after Kumagai and Oba) uses a static permittivity of 13.4 to 15.2 by axis. Of three sites it is on the one that is lowest at a charge of +1, by 0.60 and 0.65 eV in PBEsol. Its other charges were started only there, and on another site its levels may differ. Of the 16 sites that P has, only three were calculated.", "Only the nearest neighbours are listed, so longer bonds may be left out."], "caution": "Some of these results are doubtful; see the notes after them.", "values": {"host_band_gap_eV": 1.43, "stable_charges": [1, -1, -2, -3], "transition_levels": [{"charges": "+1/-1", "above_valence_band_eV": 0.73, "below_conduction_band_eV": 0.7}, {"charges": "-1/-2", "above_valence_band_eV": 0.8, "below_conduction_band_eV": 0.63}, {"charges": "-2/-3", "above_valence_band_eV": 1.12, "below_conduction_band_eV": 0.31}]}, "structure": {"cell": {"a": 10.183, "b": 28.373, "c": 10.474}, "sites": [["La", "4a", 0, 0.0413, 0], ["La", "4a", 0, 0.234, 0.4611], ["La", "4a", 0, 0.31, 0.9804], ["La", "4a", 0, 0.4187, 0.575], ["Si", "8b", 0.1608, 0.0807, 0.3981], ["Si", "8b", 0.1707, 0.4336, 0.2164], ["Si", "8b", 0.1712, 0.1785, 0.1899], ["Si", "8b", 0.1772, 0.1649, 0.8569], ["P", "4a", 0, 0.0429, 0.2981], ["P", "4a", 0, 0.0774, 0.7182], ["P", "4a", 0, 0.1554, 0.7239], ["P", "4a", 0, 0.2267, 0.1732], ["P", "4a", 0, 0.3173, 0.6979], ["P", "4a", 0, 0.3455, 0.3666], ["P", "4a", 0, 0.4257, 0.9362], ["P", "4a", 0, 0.4683, 0.113], ["P", "8b", 0.1537, 0.0478, 0.5964], ["P", "8b", 0.1553, 0.3547, 0.223], ["P", "8b", 0.1604, 0.458, 0.8238], ["P", "8b", 0.1653, 0.2669, 0.6898], ["P", "8b", 0.1995, 0.4707, 0.4014], ["P", "8b", 0.2035, 0.156, 0.3953], ["P", "8b", 0.2053, 0.1233, 0.0386], ["P", "8b", 0.2063, 0.2415, 0.8851]], "relaxed_in": "r²SCAN", "starting_structure": "a calculated one from the Materials Project"}, "ground_state": {"method": "r²SCAN", "program": "our DFT code", "energy_above_hull_meV_per_atom": 0, "magnetic_order": "none"}, "notes_on_the_results": {"notes": ["VASP then ran DD-RSH-CAM on five of the defect's structures and on the perfect cell, with the atoms held. Those are the states that were stable in r²SCAN or might become so, and the hybrid hasn't tested any other charge. The valence-band top is the perfect cell's highest level, moved by r²SCAN's step from its k-point to the true top, and the gap of 1.4 eV is DD-RSH-CAM's by our DFT code. DD-RSH-CAM's share of exact exchange falls from 100% at short range to 9% at long range, which is the inverse of the crystal's electronic permittivity, and is half way between at 0.4 Å.", "As the Fermi level rises through the gap, the defect's charge goes from +1 to −1, then −2, then −3. (+1/−1) lies 0.73 eV above the valence-band top and 0.70 eV below the conduction-band bottom. It takes more than one electron at once (negative U), and there the charge 0 lies 0.35 eV higher. (−1/−2) lies 0.80 eV above the valence-band top and 0.63 eV below the conduction-band bottom. (−2/−3) lies 1.12 eV above the valence-band top and 0.31 eV below the conduction-band bottom.", "Counting from the valence-band top, the study from r²SCAN's energies, in HSE06's gap of 1.5 eV, has (+1/−1) at 0.69 eV; (−1/−2) at 0.70 eV; (−2/−3) at 1.14 eV. That puts (+1/−1) 0.77 eV, (−1/−2) 0.75 eV and (−2/−3) 0.32 eV below HSE06's conduction-band bottom.", "At a charge of +1, one P atom nearby moves 1.4 Å, to lie between two empty sites, and then has 2 P at 2.18 to 2.27 Å and 1 Si at 2.49 Å, and 5 atoms have between them formed 2 P–P bonds of 2.18 to 2.27 Å and 1 P–Si bond of 2.34 Å. At a charge of −1, its 3 nearest P (at first 2.19 to 2.21 Å away) move by up to 0.6 Å inwards, and two P have formed a bond of 2.37 Å. At a charge of −2, with one unpaired electron and 71% of the atoms' spin on two P, its 3 nearest P (at first 2.19 to 2.21 Å away) move by up to 0.6 Å inwards. At a charge of −3, its 3 nearest P (at first 2.19 to 2.21 Å away) move by 0.1 to 0.6 Å inwards.", "Much of the conduction-band bottom lies on La, whose 4f levels r²SCAN misplaces, so the defect's levels are less sure than usual.", "The remaining notes are on the crystal's structure and ground state.", "At its size, the gap in r²SCAN is typically 20 to 40% too narrow, by our tests, and can be under half the real one."]}, "run_times": {"this_property": ["Our DFT code, r²SCAN DFPT permittivity and Born charges with their ground state (72 atoms, 3×3×3 k-mesh, further k-points of its own for the field's response): 8.7 min on 16 vCPUs (AMD EPYC).", "Our DFT code, RPA@r²SCAN dielectric matrix at one q-point with its ground state (72 atoms, 1 k-point, 6,312 empty bands, 100 eV screening cutoff): 15 min on 16 vCPUs (AMD EPYC).", "Our DFT code, DD-RSH-CAM single point (72 atoms, 6 k-points): 10 min on 32 vCPUs (AMD EPYC).", "Our DFT code, DD-RSH-CAM's screened stand-in single point with band energies (72 atoms, 6 k-points, bands at 3 k-points): 47 min on 32 vCPUs (AMD EPYC).", "Our DFT code, r²SCAN single point (72 atoms, 15 k-points): 26 s on 16 vCPUs (AMD EPYC).", "Our DFT code, HSE06 single point with band energies (72 atoms, 6 k-points, bands at 3 k-points): 45 min on 32 vCPUs (AMD EPYC).", "Our DFT code, r²SCAN single point with band energies (72 atoms, 15 k-points, bands at 4 k-points): 34 s on 16 vCPUs (AMD EPYC).", "Our DFT code, r²SCAN DFPT Γ-point phonons, permittivity and Born charges with their ground state (72 atoms, 3×3×3 k-mesh, further k-points of its own for the field's response): 34 min on 16 vCPUs (AMD EPYC).", "pydefect, finite-size charge corrections, 28 runs: 2 to 4 s each on 4 vCPUs, summing to 71 s.", "Its runs, timed or not, include those on the perfect crystal, and the semilocal search for the defect's structures."]}}